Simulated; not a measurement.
{"formula": "CaAlO(BO3)", "space_group": "Ccc2", "property": "lattice thermal conductivity", "of": {"temperature_K": 600}, "method": {"name": "the phonons' Boltzmann equation with three-phonon, four-phonon and isotope scattering, and wave-like tunnelling between branches, on forces from r²SCAN", "program": "The DFT code, phono3py 4.13 and FourPhonon 1.3, with our own scripts for the force constants", "known_error": "In our test of r²SCAN near 300 K on 7 crystals with such strongly damped phonons, it was typically a factor of 1.4 from the measured value, and mostly too low."}, "notes": ["The conductivity is a mean over directions, for the perfect lattice as it is at 0 K, whether or not that survives to this temperature.", "The force constants were fitted to the forces in 70 randomly displaced supercells, with Born charges found by perturbation theory with r²SCAN.", "The strongest bonds set the cubic forces' share, which says little of a loosely held atom.", "The carriers' medians are weighted by the heat that each mode carries, and that of the free path needn't be the product of the other two. These medians follow whichever modes still carry the heat, so more scattering can raise them.", "Branches are counted from the lowest at each wavevector.", "The phonons' mesh has 210 wavevectors, and a listed mode's share of the heat is that of all its equivalent wavevectors together. The modes nearest Γ also stand for the longer waves that the mesh misses, so their shares, and those of the lowest frequencies, depend on the mesh. The four-phonon rates are sampled at random, so the lifetime and share of a mode that is scattered mostly that way can be far off.", "Tunnelling between branches is in the conductivity, and is left out of the shares of the heat and of the medians.", "The grains' walls are taken to scatter every phonon. The values by axis within one grain have the bulk crystal's tunnelling.", "An element's sites are numbered in the order in which the structure lists them.", "Wavevectors q are in the reciprocal axes of the conventional cell. After ≡ comes the shortest equivalent one.", "The remaining notes are on the crystal's structure and ground state.", "The gap in r²SCAN is typically 20 to 30% too narrow, by our tests."], "caution": "Some of these results are doubtful; see the notes after them.", "structure": {"cell": {"a": 8.259, "b": 15.232, "c": 5.751}, "sites": [["Ca", "8d", 0.1426, 0.093, 0], ["Al", "8d", 0.0136, 0.294, 0.2713], ["B", "8d", 0.2368, 0.39, 0.5342], ["O", "8d", 0.0316, 0.2332, 0.018], ["O", "8d", 0.131, 0.0579, 0.5632], ["O", "8d", 0.1511, 0.3671, 0.7316], ["O", "8d", 0.1881, 0.3611, 0.3169]], "relaxed_in": "r²SCAN", "starting_structure": "a measured one from the Crystallography Open Database"}, "values": {"conductivity_W_per_m_K": 2.2, "conductivity_by_axis_W_per_m_K": {"a": 2.1, "b": 1.6, "c": 2.8}, "isotopically_pure_conductivity_W_per_m_K": 2.2, "conductivity_in_100_nm_grains_W_per_m_K": 1.9, "conductivity_by_axis_within_one_100_nm_grain_W_per_m_K": {"a": 1.8, "b": 1.4, "c": 2.6}, "frequency_below_which_heat_is_carried_in_100_nm_grains_cm-1": {"50%": 75, "90%": 569}, "percent_of_heat_by_the_lowest_three_branches_in_100_nm_grains": 57, "lattice_thermal_diffusivity_mm2_per_s": 0.79, "isochoric_heat_capacity_MJ_per_m3_K": 2.73, "heat_carriers": {"median_free_path_nm": 8.5, "median_speed_km_per_s": 3.3, "median_lifetime_ps": 2.4, "percent_of_heat_capacity_that_carries_half_the_heat": 0.82}, "frequency_below_which_heat_is_carried_cm-1": {"50%": 66, "90%": 537}, "percent_of_heat_by_frequency_cm-1": {"0 to 100": 65, "100 to 200": 10, "200 to 300": 6, "300 to 400": 6, "400 to 500": 1, "500 to 600": 3, "600 to 700": 1, "700 to 800": 3, "over 800": 4}, "percent_of_heat_by_branch": {"1": 23, "2": 30, "3": 10, "4": 2, "5": 1, "6": 1, "7 to 84": 32}, "modes_that_carry_the_most_heat": [{"branch": 2, "at": "q = (0, 1/3, 0)", "equivalent_wavevectors": 2, "frequency_cm-1": 25, "speed_km_per_s": 3.6, "lifetime_ps": 36, "percent_of_heat": 5.6}, {"branch": 2, "at": "q = (1/5, 0, 0)", "equivalent_wavevectors": 2, "frequency_cm-1": 33, "speed_km_per_s": 4.0, "lifetime_ps": 15, "percent_of_heat": 3.4}, {"branch": 2, "at": "q = (1/5, 0, 1/7)", "equivalent_wavevectors": 4, "frequency_cm-1": 46, "speed_km_per_s": 3.7, "lifetime_ps": 9.5, "percent_of_heat": 3.2}, {"branch": 1, "at": "q = (1/5, 0, 0)", "equivalent_wavevectors": 2, "frequency_cm-1": 27, "speed_km_per_s": 3.4, "lifetime_ps": 18, "percent_of_heat": 2.9}, {"branch": 1, "at": "q = (0, 1/3, 1/7)", "equivalent_wavevectors": 4, "frequency_cm-1": 42, "speed_km_per_s": 3.7, "lifetime_ps": 7.9, "percent_of_heat": 2.5}, {"branch": 2, "at": "q = (0, 0, 1/7)", "equivalent_wavevectors": 2, "frequency_cm-1": 33, "speed_km_per_s": 3.9, "lifetime_ps": 11, "percent_of_heat": 2.4}, {"branch": 1, "at": "q = (1/5, 1/3, 1/7)", "equivalent_wavevectors": 8, "frequency_cm-1": 42, "speed_km_per_s": 3.5, "lifetime_ps": 4.6, "percent_of_heat": 2.4}, {"branch": 2, "at": "q = (0, 1/3, 1/7)", "equivalent_wavevectors": 4, "frequency_cm-1": 47, "speed_km_per_s": 3.9, "lifetime_ps": 6.2, "percent_of_heat": 2.2}], "heat_capacity_weighted_anharmonic_linewidth_percent_of_frequency": 4.6, "cubic_forces_at_classical_thermal_displacements_percent_of_harmonic": 19, "four_phonon_percent_of_heat_carrying_phonons_scattering": 24, "tunnelling_percent_of_conductivity": 32}, "ground_state": {"method": "r²SCAN", "program": "dft", "energy_above_hull_meV_per_atom": 10, "magnetic_order": "none"}, "notes_on_the_results": {"notes": ["The conductivity would be 25% higher without four-phonon scattering, and unchanged in the relaxation-time approximation.", "Our own correction for the longest sound waves, which phono3py's mesh samples poorly, gives 11% of the conductivity.", "Tunnelling isn't calculated again for the mean values without four-phonon scattering, with one isotope of each element and in grains, but is held at 0.70 W/(m K).", "By the fitted force constants, the lowest optical mode at Γ is 84 cm⁻¹, with 71% of its kinetic energy on O (30% on O3 and 25% on O4), 16% on Ca and 13% on B; and the lowest mode of the waves that double the cell, at the zone-boundary point q = (1, 0, 0) ≡ (0, 1, 0), is 42 cm⁻¹, moving the atoms mostly along c, with 51% of its kinetic energy on O (19% on O2 and 12% on O4), 24% on Ca and 16% on Al.", "At 600 K its phonons are strongly damped. Heat then also shifts their frequencies, which is left out, and can change the value by a third or more.", "A separate calculation of its harmonic spectrum, by frozen waves, found no imaginary mode at its own wavevectors."]}, "run_times": {"this_property": ["Drawing of randomly displaced supercells: 4 s on 4 vCPUs (Intel Xeon).", "r²SCAN single point, 74 runs: from 7 s (84 atoms, 4 k-points) to 28 s (140 atoms, 6 k-points) on 16 vCPUs (AMD EPYC), summing to 20 min.", "r²SCAN DFPT permittivity and Born charges with their ground state (28 atoms, 24 k-points, further k-points of its own for the field's response): 17 s on 16 vCPUs (AMD EPYC).", "phono3py and FourPhonon, phonon Boltzmann transport with three-phonon scattering and randomly sampled four-phonon processes, after a fit of force constants to given forces (28 atoms, 210 three-phonon q-points): 7.6 min on 16 vCPUs (AMD EPYC).", "Together these used 7.4 vCPU-hours."]}}